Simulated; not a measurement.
{"formula": "ScZrSe3", "space_group": "P-6c2", "property": "relaxed structure and formation energy", "method": {"name": "r²SCAN", "program": "dft", "known_error": "On compounds other than oxides and halides in our tests, it missed measured formation enthalpies by 0.06 eV per atom and volumes by 1.6% on average. Its competing phases and elements may have used any of our builds. Put on one zero, their energies agreed within 0.13 meV per atom in nine of ten, but about one magnetic run in fifty ended in another state."}, "notes": ["A learned potential took the relaxation's first steps, and DFT finished it. No distortion of lower symmetry was looked for, except any that an order of spins or orbitals brings, so the crystal may be unstable against one.", "The hull is built from a list of measured and predicted phases of these elements, in the same method. Most of those were relaxed by a learned potential and then loosely by DFT, which in a few left the potential's cell as it was.", "In our tests the cohesive energies of 22 transition metals missed by 0.4 eV per atom on average, and a compound carries its elements' errors in proportion.", "The states at the Fermi level are averaged over about 0.1 eV.", "Our list of phases has no other structure of this formula, so none was compared."], "structure": {"cell": {"a": 6.616, "c": 6.436}, "sites": [["Sc", "2a", 0, 0, 0], ["Zr", "2c", "1/3", "2/3", 0], ["Se", "6k", 0.3297, -0.0014, 0.25]], "relaxed_in": "r²SCAN", "before_relaxation": {"source": "a calculated one from the Alexandria database", "space_group": "P-6c2", "cell": {"a": 6.634, "c": 6.452}, "sites": [["Sc", "2a", 0, 0, 0], ["Zr", "2c", "1/3", "2/3", 0], ["Se", "6k", 0.3319, 0.0012, 0.25]]}}, "values": {"formation_energy_eV_per_atom": -1.725, "energy_above_hull_meV_per_atom": 55, "cohesive_energy_eV_per_atom": 5.19, "band_gap_eV": 0.0, "states_at_fermi_level_per_eV_per_atom": 0.24, "unenhanced_sommerfeld_coefficient_mJ_per_K2_per_mol_of_atoms": 0.58, "density_g_per_cm3": 5.08, "volume_Å3_per_atom": 24.4, "magnetic_order": "none", "dimensions_of_bonding": 3, "is_polar": false, "nearest_neighbours_Å": {"Sc–Se": 2.71, "Zr–Se": 2.73}, "neighbours": {"Sc": "6 Se at 2.71 Å and 2 Sc at 3.22 Å [ScSe₆ octahedron]", "Zr": "6 Se at 2.73 Å and 2 Zr at 3.22 Å [ZrSe₆ octahedron]", "Se": "2 Sc at 2.71 Å and 2 Zr at 2.73 Å"}, "shortest_distances_of_other_pairs_Å": {"Sc–Zr": 3.82}, "lowest_mixture_of_other_formulas": [{"formula": "Sc2Se3", "space_group": "Fddd", "share_of_atoms": 0.5, "formation_energy_eV_per_atom": -1.97, "structure_is_from": "the Materials Project"}, {"formula": "Zr2Se3", "space_group": "Cc", "share_of_atoms": 0.5, "formation_energy_eV_per_atom": -1.59, "structure_is_by_analogy": true}], "energy_above_that_mixture_meV_per_atom": 55}, "notes_on_the_results": {"notes": ["Through its 6 Se, Sc shares faces with 2 Sc, edges with 3 Zr, and corners with 6 Zr. Through its 6 Se, Zr shares faces with 2 Zr, edges with 3 Sc, and corners with 6 Sc.", "The formation energy is relative to hcp Sc (ferromagnetic in r²SCAN, unlike the real metal; the moments lower that metal by about 40 meV per Sc atom), ω-Zr (lower in r²SCAN than its usual form) and trigonal Se.", "No lower state came from starting with parallel or opposed spins.", "Its electrons could fill whole bands, but these overlap the next by at least 1.15 eV."]}, "run_times": {"relaxation_and_ground_state": ["The learned potential PET-MAD, first guess at the structure, which DFT may not use (10 atoms): 12 s on 4 vCPUs (AMD EPYC).", "r²SCAN single point, 8 runs (10 atoms): from 21 s (6×6×6 k-mesh, light settings) to 56 s (162 k-points, spin-polarised, light settings) on 4 vCPUs (Intel Xeon), summing to 4.9 min.", "r²SCAN single point, 4 runs (20 atoms, spin-polarised, light settings): from 22 s (81 k-points) to 97 s (108 k-points) on 16 vCPUs (Intel Xeon), summing to 3.8 min.", "r²SCAN relaxation (10 atoms, 6×6×6 k-mesh, 6 steps): 16 s on 16 vCPUs (Intel Xeon).", "r²SCAN single point with band energies (10 atoms, 6×6×6 k-mesh, bands at 92 k-points): 17 s on 16 vCPUs (Intel Xeon).", "Together these used 90 vCPU-minutes."]}}